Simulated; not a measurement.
{"formula": "AcH2At", "space_group": "P-3m1", "property": "refractive index and optical absorption", "method": {"name": "r²SCAN with spin–orbit coupling, by independent particles, with the shift that would give HSE06's gap without the coupling, and without excitons, local fields or phonons", "program": "dft", "known_error": "In our tests it missed 15 measured gaps of compounds of Tl, Pb or Bi by 0.4 eV on average, mostly too low, and eight refractive indices were 4% too high."}, "notes": ["Each transition is smeared by 0.1 eV, which limits how well an onset is placed.", "Local fields would lower the index and the absorption most for light polarised perpendicular to its layers. In our tests on four layered semiconductors, that index less the one within the layers was 0.2 to 0.6 too high, so a large birefringence may be half the real one, and a small one many times too small or of the wrong sign.", "The onsets rest on HSE06's gap, which is too narrow in such halides, and leave out excitons, which lower a real edge and so take back part of that error. In our tests on five, that gap lay from 1.5 eV under the measured edge of absorption to 0.3 above it.", "The remaining notes are on the crystal's structure and ground state.", "Nearly all the compounds of At from which the hull is built are copies of like elements' compounds, so a missing competing phase is likelier than usual.", "Spin–orbit coupling, left out unless a result names it, is strong in At. In our r²SCAN tests it raised four astatides' formation energies by 0.2 eV per At atom, lowered KAtF₄'s by as much, and narrowed the astatides' gaps by up to 0.9 eV.", "The gap in r²SCAN+rVV10 is typically 20 to 30% too narrow, by our tests.", "With spin–orbit coupling a gap in r²SCAN+rVV10 is usually too narrow, so it needn't be nearer the real one than the gap without."], "caution": "Some of these results are doubtful; see the notes after them.", "values": {"refractive_index_at_long_wavelengths": 2.31, "electronic_permittivity": 5.33, "refractive_index_at_589_nm": 2.45, "refractive_index_at_589_nm_by_polarisation": {"across c": 2.43, "along c": 2.48}, "birefringence_at_long_wavelengths": 0.03, "birefringence_at_589_nm": 0.044, "abbe_number": null, "onset_of_direct_absorption_at_1_per_μm_eV": 3.08, "onset_above_band_gap_eV": 0.61, "onset_of_direct_absorption_at_10_per_μm_eV": 3.42, "direct_absorption_at_589_nm_per_μm": 0, "efficiency_of_an_ideal_solar_cell_0.5_μm_thick_by_direct_absorption_percent": 2.7}, "structure": {"cell": {"a": 4.293, "c": 11.888}, "sites": [["Ac", "2d", "1/3", "2/3", 0.1499], ["H", "2c", 0, 0, 0.1328], ["H", "2d", "1/3", "2/3", 0.9372], ["At", "2d", "1/3", "2/3", 0.6474]], "relaxed_in": "r²SCAN+rVV10", "starting_structure": "a guess, made by putting other elements into another crystal's structure, with its cell estimated from like compounds, by learned potentials and a fit to DFT's volumes"}, "ground_state": {"method": "r²SCAN+rVV10", "program": "dft", "energy_above_hull_meV_per_atom": 0, "magnetic_order": "none"}, "notes_on_the_results": {"notes": ["Every transition is moved up by 0.39 eV, which without the coupling would make the least direct gap 3.72 eV, as in HSE06. The coupling narrows r²SCAN's least direct gap by 0.64 eV, to 2.69 eV, which the shift makes 3.08 eV. It narrows r²SCAN's band gap by 0.71 eV, and the same change turns the 3.18 eV in HSE06 into 2.48 eV.", "Up to 10 eV, the mean ε₂, smoothed by 0.1 eV, has peaks of 3.8 at 3.9 eV, 7.2 at 5.6 eV, 7.4 at 6.5 eV and 4.0 at 9.6 eV.", "The mean index rises by 0.1274 from 656 to 486 nm, for an Abbe number of 11.4, which doesn't count, since with phonons the crystal would absorb some of that light across its indirect gap.", "Sunlight (AM1.5G) offers 6.5 mA/cm² above the band gap of 2.48 eV, of which a film 500 nm thick on a mirror, with no reflection at its front, absorbs 1.4 by direct transitions. With only the radiative loss of a perfect absorber with that gap, a film's efficiency would be 2.7%. With so indirect a gap a real film also absorbs with a phonon's help, as silicon does, and could be far more efficient.", "Without the coupling, by the same functional and shift, absorption would reach 1 per μm at 3.72 eV, which is 0.54 eV above its band gap of 3.18 eV; the index at 589 nm would be 2.38; the Abbe number would be 15.8; a film's efficiency would be 0.4%."]}, "run_times": {"this_property": ["r²SCAN single point, 2 runs (8 atoms): 5 s (54 k-points) and 16 s (243 k-points) on 4 vCPUs.", "r²SCAN single point with band energies, 3 runs (8 atoms, 54 k-points): from 7 s (bands at 38 k-points) to 20 s (bands at 59 k-points) on 4 vCPUs, summing to 34 s.", "HSE06 single point with band energies (8 atoms, 54 k-points, bands at 2 k-points): 19 s on 16 vCPUs (AMD EPYC).", "r²SCAN+SOC single point with band energies (8 atoms, 54 k-points, with a search for the band edges over many further k-points): 85 s on 16 vCPUs (Intel Xeon).", "r²SCAN+SOC single point with independent-particle optics (8 atoms, 144 k-points, 9,216-point k-mesh for the optics, 120 empty bands): 26 min on 32 vCPUs (Intel Xeon).", "r²SCAN single point with independent-particle optics (8 atoms, 144 k-points, 9,216-point k-mesh for the optics, 60 empty bands): 4.1 min on 16 vCPUs (Intel Xeon).", "r²SCAN single point with independent-particle optics (8 atoms, 144 k-points, 60 empty bands, k·p interpolation between the k-points): 5.0 min on 4 vCPUs (Intel Xeon).", "Together these used 16 vCPU-hours."]}}